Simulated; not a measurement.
{"material": "amorphous Hf₉₀Y₁₀ oxide", "family": "amorphous high-κ oxides", "design": {"base": "Hf", "second": "Y", "second_percent": 10, "third": null, "third_percent": 0, "fourth": null, "fourth_percent": 0, "nitrogen": 0}, "nominal_atomic_percent": {"Hf": 30.51, "O": 66.1, "Y": 3.39}, "method": "One cell of this glass, which learned potentials quenched from the melt and DFT then relaxed. One cell's values scatter about the glass's. Springs kept the hot anions from pairing. So fast a quench leaves more disorder than a real glass has, and the composition may really crystallise or unmix. VASP then calculated the cells in r²SCAN+rVV10 at one k-point, without spin. A cell counts as relaxed if no force is over 0.15 eV/Å. A learned potential proposes how the ions follow a strain or a field, and directions in which it slides are pinned. That can leave one cell's modulus a fifth too high. The moduli are Voigt's averages, an upper bound. Neighbours are counted within 1.32 times the cation's usual distance to its three nearest anions, and their means are over the cations. The mean bond length averages each kind of bond's median. The formation energy is from the elements' crystals and molecules, whose runs had their own cutoff and k-meshes, with no correction. The electrons' responses are plain r²SCAN's. The spectrum is of independent electrons on a finer mesh, with the empty bands raised by HSE06's shift. Tauc's line is fitted where α is 30,000 to 200,000 per cm, and no gap is given where it ends well below the cells' lowest transitions. The index is at 633 nm, from ε∞ in a finite field, with that spectrum's dispersion.", "check_against_measurements": {"summary": "Against measurements on dense films and bulk glasses of oxides and oxynitrides, this method's mean error, and its root-mean-square error in a change, were: density 1% low and 5% (45 cases); Young's modulus 18% low and 21% (29 cases); index 1% high and 3% (34 cases); dielectric constant κ 3% low and 37% (76 cases); Tauc gap 13% low and 23% (31 cases, and 1 with no value). Over amorphous materials of all sorts, they were 1% high and 2% for 50 bond lengths, and 1% high and 13% for 53 coordination numbers. No formation energy or thermal conductivity was compared.", "properties": {"density": {"bar": "met", "least_change_taken_as_resolved": "12%"}, "Young's modulus": {"bar": "missed, with an error in a change of 21% (23% among films), against a bar of 11% and 64% for predicting no change", "least_change_taken_as_resolved": "26%"}, "refractive index": {"bar": "missed, with an error in a change of 4.1% among films, against a bar of 3.5% and 19% for predicting no change", "least_change_taken_as_resolved": "7%"}, "dielectric constant κ": {"bar": "missed, with an error in a change of 37% (45% among films), against a bar of 15% and 90% for predicting no change", "least_change_taken_as_resolved": "57%"}, "Tauc gap": {"bar": "missed, with an error in a change of 23%, against a bar of 9% and 39% for predicting no change", "least_change_taken_as_resolved": "26%"}, "mean bond length": {"bar": "missed, with an error in a change of 2.7% among films, against a bar of 2% and 22% for predicting no change", "least_change_taken_as_resolved": "4%"}, "mean coordination number": {"bar": "missed, with an error in a change of 13% (15% among films), against a bar of 10% and 69% for predicting no change", "least_change_taken_as_resolved": "17%"}}}, "atoms_in_the_cell": {"Hf": 31, "O": 65, "Y": 2}, "density_g_per_cm3": 9.714, "youngs_modulus_gpa": 187.751, "mean_coordination": 6.697, "mean_bond_length_angstrom": 2.137, "formation_energy_ev_per_atom": -3.766, "static_dielectric_constant": 22.519, "refractive_index": 2.136, "tauc_gap_ev": 5.36, "bulk_modulus_gpa": 158.031, "shear_modulus_gpa": 72.102, "electronic_dielectric_constant": 4.429, "hse06_gap_between_levels_at_gamma_ev": 5.348, "failures": [], "structure_from_the_learned_potential": {"cubic_cell_side_angstrom": 10.515, "positions_angstrom": {"Hf": [[4.314, 3.11, 1.324], [2.872, 9.048, 1.739], [8.007, 10.454, 9.847], [3.442, 3.405, 8.468], [8.603, 4.816, 6.88], [7.126, 8.082, 4.764], [0.434, 2.95, 4.571], [8.737, 0.262, 3.506], [5.913, 10.469, 1.866], [1.356, 5.917, 6.789], [1.62, 0.809, 6.815], [0.593, 0.559, 1.426], [0.848, 9.036, 8.904], [10.305, 6.099, 9.828], [9.351, 5.766, 3.827], [3.512, 0.658, 4.221], [3.891, 8.273, 7.526], [0.594, 8.7, 4.853], [6.897, 2.838, 4.335], [9.073, 8.239, 1.532], [6.331, 5.702, 2.327], [6.958, 7.375, 9.571], [5.604, 5.389, 7.071], [5.448, 0.484, 6.74], [10.145, 2.713, 9.068], [3.854, 7.786, 4.493], [3.48, 4.054, 4.498], [3.623, 6.304, 10.115], [1.753, 5.889, 2.352], [6.629, 2.616, 9.29], [3.916, 0.239, 9.665]], "O": [[10.387, 6.813, 2.353], [8.307, 3.25, 8.077], [0.383, 2.182, 0.406], [8.161, 1.391, 5.07], [5.671, 6.373, 0.567], [3.269, 7.069, 1.469], [3.622, 4.335, 10.258], [5.454, 1.58, 4.91], [7.194, 8.911, 0.546], [10.166, 1.718, 3.011], [8.07, 6.462, 5.422], [7.204, 9.48, 3.136], [2.395, 7.67, 6.174], [6.818, 4.15, 5.953], [5.334, 4.094, 3.379], [4.194, 9.532, 5.72], [1.607, 4.274, 5.617], [10.493, 1.752, 6.16], [2.838, 5.428, 8.113], [2.532, 10.152, 8.214], [3.44, 1.348, 6.274], [2.961, 4.222, 2.303], [1.74, 10.385, 4.971], [7.88, 4.414, 2.961], [6.783, 9.573, 6.05], [6.135, 0.803, 10.488], [9.055, 9.163, 4.96], [7.933, 7.004, 2.854], [8.021, 8.85, 8.602], [4.631, 1.407, 2.441], [0.268, 4.424, 3.019], [2.235, 0.305, 2.527], [2.704, 7.917, 9.181], [0.371, 9.511, 6.873], [8.467, 6.623, 0.162], [1.487, 5.823, 0.283], [9.661, 4.267, 10.31], [5.07, 7.141, 6.114], [3.037, 5.936, 4.138], [5.587, 7.053, 3.641], [4.37, 9.426, 3.179], [8.394, 2.003, 10.189], [9.982, 0.362, 8.885], [4.187, 4.109, 6.369], [7.163, 0.908, 8.024], [1.622, 2.464, 8.262], [0.349, 7.18, 8.168], [4.484, 9.525, 0.642], [0.184, 6.678, 5.165], [2.051, 8.089, 3.434], [5.514, 4.158, 8.603], [2.398, 2.398, 4.101], [4.803, 1.761, 8.367], [1.84, 9.983, 0.16], [9.362, 4.108, 5.142], [10.403, 8.211, 10.51], [7.443, 6.029, 8.027], [5.059, 6.941, 8.657], [6.192, 3.532, 0.684], [5.075, 9.668, 8.313], [10.346, 9.448, 2.921], [10.419, 4.779, 7.914], [3.412, 1.952, 10.458], [9.117, 10.396, 1.141], [7.382, 1.578, 2.593]], "Y": [[8.789, 10.47, 6.806], [8.966, 3.086, 1.5]]}}, "structure_relaxed_by_dft": {"cubic_cell_side_angstrom": 10.489, "positions_angstrom": {"Hf": [[4.295, 3.112, 1.323], [2.857, 9.017, 1.721], [7.989, 10.434, 9.818], [3.44, 3.393, 8.439], [8.584, 4.807, 6.865], [7.104, 8.055, 4.751], [0.427, 2.93, 4.568], [8.713, 0.254, 3.498], [5.897, 10.437, 1.864], [1.37, 5.903, 6.765], [1.615, 0.8, 6.81], [0.597, 0.571, 1.435], [0.842, 9.008, 8.889], [10.266, 6.081, 9.805], [9.324, 5.746, 3.819], [3.509, 0.647, 4.206], [3.877, 8.266, 7.495], [0.607, 8.674, 4.853], [6.895, 2.845, 4.318], [9.04, 8.221, 1.534], [6.322, 5.677, 2.296], [6.935, 7.361, 9.539], [5.586, 5.386, 7.063], [5.444, 0.499, 6.709], [10.125, 2.697, 9.039], [3.85, 7.757, 4.462], [3.474, 4.025, 4.498], [3.619, 6.29, 10.083], [1.741, 5.862, 2.349], [6.62, 2.626, 9.263], [3.937, 0.243, 9.64]], "O": [[10.357, 6.789, 2.337], [8.281, 3.242, 8.059], [0.386, 2.189, 0.404], [8.126, 1.388, 5.063], [5.638, 6.385, 0.554], [3.257, 7.039, 1.474], [3.607, 4.322, 10.234], [5.421, 1.603, 4.882], [7.174, 8.904, 0.538], [10.138, 1.712, 3.012], [8.05, 6.434, 5.413], [7.188, 9.441, 3.122], [2.383, 7.664, 6.145], [6.794, 4.141, 5.944], [5.313, 4.089, 3.355], [4.176, 9.516, 5.695], [1.606, 4.246, 5.615], [10.451, 1.749, 6.17], [2.869, 5.435, 8.078], [2.528, 10.135, 8.214], [3.439, 1.338, 6.28], [2.933, 4.194, 2.311], [1.723, 10.37, 4.956], [7.861, 4.393, 2.962], [6.763, 9.564, 6.013], [6.114, 0.805, 10.454], [9.037, 9.126, 4.949], [7.913, 6.984, 2.85], [8.017, 8.829, 8.572], [4.615, 1.403, 2.427], [0.274, 4.41, 3.03], [2.245, 0.301, 2.517], [2.704, 7.91, 9.162], [0.377, 9.478, 6.866], [8.421, 6.596, 0.176], [1.483, 5.816, 0.276], [9.624, 4.258, 10.278], [5.072, 7.139, 6.086], [3.019, 5.912, 4.143], [5.571, 7.014, 3.616], [4.364, 9.397, 3.166], [8.376, 1.993, 10.163], [9.966, 0.372, 8.861], [4.184, 4.086, 6.365], [7.147, 0.91, 8.003], [1.619, 2.46, 8.241], [0.372, 7.152, 8.15], [4.474, 9.498, 0.639], [0.182, 6.647, 5.159], [2.043, 8.071, 3.425], [5.502, 4.168, 8.602], [2.383, 2.378, 4.106], [4.807, 1.774, 8.346], [1.803, 9.93, 0.173], [9.317, 4.073, 5.121], [10.343, 8.184, 10.472], [7.43, 6.024, 8.012], [5.05, 6.935, 8.622], [6.191, 3.549, 0.702], [5.074, 9.652, 8.276], [10.323, 9.419, 2.911], [10.398, 4.768, 7.886], [3.404, 1.937, 10.439], [9.096, 10.383, 1.148], [7.36, 1.566, 2.587]], "Y": [[8.768, 10.443, 6.787], [8.939, 3.071, 1.49]]}}, "run_times": ["melt and quench on the learned potential PET-MAD-S 1.6, 3 runs (100 atoms): 3,846 to 5,684 s each on 4 vCPUs (Intel Xeon).", "r²SCAN+rVV10 relaxation in VASP, 6 runs (98 to 103 atoms): 281 to 1,684 s each on 16 vCPUs (AMD EPYC, Intel Xeon).", "r²SCAN response to a field in VASP, 4 runs (98 to 100 atoms): 1,065 to 2,289 s each on 16 vCPUs (AMD EPYC, Intel Xeon).", "r²SCAN+rVV10 force constants in VASP, 4 runs (98 to 100 atoms): 751 to 859 s each on 16 vCPUs (AMD EPYC).", "r²SCAN+rVV10 elastic constants in VASP, 6 runs (98 to 103 atoms): 814 to 1,845 s each on 16 vCPUs (AMD EPYC, Intel Xeon).", "HSE06 levels in VASP, 4 runs (98 to 100 atoms): 239 to 394 s each on 16 vCPUs (AMD EPYC, Intel Xeon).", "r²SCAN optical spectrum in VASP, 4 runs (98 to 100 atoms): 603 to 820 s each on 16 vCPUs (AMD EPYC, Intel Xeon).", "melt and quench on the learned potential PET-MAD-S 1.6 (with VASP's single points, to correct its pressure), 3 runs (98 to 103 atoms): 5,080 to 7,227 s each on 4 vCPUs (AMD EPYC)."]}